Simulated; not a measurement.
{"film": "amorphous In–Ga–Zn oxide (In:Ga:Zn = 1:1:4)", "defect": "an oxygen vacancy", "method": "Plane-wave PAW DFT in VASP 6.6.1, with the potentials In_d, Ga_d_GW, Zn, O and H, at 450 eV, in a periodic amorphous cell of about 72 metal atoms, made self-consistent at the one k-point (¼, ¼, ¼). Each run begins with a rough one in PBEsol, which in a charged cell gives a BRMIX warning, as it starts from neutral atoms. Every run is a single point at a structure that r²SCAN relaxed in our DFT code, in a cell that a learned potential had quenched. A defect's structure is a minimum from a search about one site. It needn't be the lowest there, nor its charge the stable one. The cell has one defect for about 100 O, and a uniform background cancels any charge. Its O are matched to the perfect film's by the least movement, which also names any vacant site, and a distance from the defect is from the nearest of that site and its H. The O K edge is the absorption of X-rays by one O's 1s electron, in the dipole approximation, as the mean of three polarisations. The cell is made self-consistent, without spin, with a whole 1s electron or half of one taken from that O and from the cell, in the meta-GGA r²SCAN or LAK. With that density held, the empty levels are found at four special k-points. A line's energy is its level, plus the cost in total energy of the whole hole in the same functional, plus one constant for each method, which puts crystalline ZnO's highest peak at 537.6 eV, the median of seven published spectra, which span 1.1 eV. Lines are Gaussians, 1 eV wide at half height, and there are no vibrations or excitations of a second electron. Everything is for 528 to 548 eV. The edge is where the cross-section first reaches 0.25 Mb, the mean energy is weighted by it, and a peak is a maximum that stands out by 3% of the highest. An initial-state shift is the depth of r²SCAN's 1s level with no hole, less the mean in the perfect cell. For that, the levels of the half of the atoms that lie furthest from the defect are aligned with the perfect cell's. The O is the hydroxyl's, or at a vacancy the one within 4 Å whose level the vacancy changes most, up or down. It's compared with the O at the same site of the perfect film. A film's spectrum would be the mean over all its O. The initial-state shifts aren't corrected for the charged defect's periodic images or background. In, Ga and Zn count as bonded to O within 2.65, 2.35 and 2.5 Å, and to H within 2.45, 2.2 and 2.25, and H to O within 1.3.", "film's_making": "The film is modelled by 6 cubic, periodic and stoichiometric cells of 156 atoms, with no surface and no hydrogen of their own. A learned potential cooled each from a melt, at 10 K/ps from 1,900 to 700 K, at no pressure. 2 more of this film's cells were dropped for beginning to crystallise. r²SCAN relaxed the cells to zero pressure, though a cube keeps a shear stress of about 1 GPa, and aged them: it put a vacancy (neutral, and +2) or a proton at each O, or a hydride beside each metal atom, relaxed, undid that and relaxed again, and kept any form that was over 0.04 eV lower with no O–O or metal–metal bond. A wider search can still find lower ones. A sputtered or ALD film isn't made so, and its structure may differ.", "known_errors": "At three sites in r²SCAN with a whole hole, a 3×3×3 mesh in place of the four k-points changed the cross-section by 1% on average, and moved the edge and peaks by at most 0.1 eV, though a faint peak can come or go. No larger cell was tried, and no second code has repeated a spectrum.", "lab_check": "Six measured peaks of crystalline β-Ga₂O₃, In₂O₃ and Mg(OH)₂ were compared with our nearest ones. On the scale that we had fixed beforehand, from the highest peaks of ZnO and MgO, r²SCAN's with a whole hole were 1.0 eV off on average, or 30% of the peaks' spacing, which misses our bar of 15%. That matched different peaks of MgO, so after seeing the spectra we set the scale here on ZnO alone. On it the miss is 0.5 eV (15%) with a whole hole in either functional, which is no fresh test. Half a hole does as well on the oxides, but gives no separate first peak in the hydroxide. The heights weren't checked, and we found no measured spectrum of a film like these or of a defect.", "series": "O K edges: oxygen vacancies in amorphous In–Ga–Zn oxide (In:Ga:Zn = 1:1:4)", "cell": {"name": "cell 3, site 113", "atoms_with_no_defect": "In12 Ga12 Zn48 O84", "side_Å": 12.46, "film's_density_g/cm³": 5.7}, "charge": "+2", "metals_about_the_vacant_site_in_the_perfect_film": "In2GaZn", "atoms_within_4_Å_of_the_defect_or_described_below,_by_their_numbers_in_this_cell,_xyz_in_Å": "the vacant site: 0.00 0.00 0.00; O 78: -0.26 0.23 1.37; In 7: 0.99 1.57 0.02; Zn 61: -0.57 -0.25 -1.93; O 133: 1.15 0.62 -1.89; Ga 13: -0.02 -1.53 1.82; O 117: -2.24 -0.58 -1.01; In 9: -2.40 0.91 0.51; O 149: -1.16 2.43 0.25; O 72: 2.81 0.47 0.36; O 124: -1.25 -2.57 0.99; Zn 64: 0.59 1.14 2.93; O 108: 1.73 -1.79 2.14; O 105: -1.72 1.63 -2.59; O 109: 1.17 2.77 1.83; Zn 41: 3.09 -1.53 0.76; Zn 62: -3.06 -1.82 0.71; O 128: -0.65 -1.69 -3.24; O 77: 0.78 3.47 -1.13; Zn 55: -1.21 3.24 -1.52; Zn 42: 3.65 0.41 -1.35; O 101: -3.53 -0.20 1.69", "O": "atom 133", "is": "the most changed O within 4 Å", "neighbours_(and_how_many_O_each_metal_has)": "Zn at 1.92 Å (4 O), Zn at 1.95 Å (4 O), In at 2.15 Å (6 O)", "from_the_defect_Å": 2.3, "in_the_perfect_film": "Zn at 1.84 Å (4 O), Zn at 1.97 Å (4 O), In at 2.05 Å (5 O)", "moved_from_there_Å": 0.95, "initial-state_shift_in_r²SCAN_eV": 0.19, "of_which_the_change_from_the_perfect_film_eV": 0.81, "absorption_in_the_perfect_film": {"cross-section_in_Mb_at_every_0.5_eV_from_528_eV": {"r²SCAN, whole hole": "0.00 0.00 0.00 0.00 0.02 0.06 0.15 0.31 0.46 0.57 0.64 0.69 0.74 0.70 0.70 0.75 0.81 0.81 0.73 0.64 0.62 0.65 0.64 0.63 0.60 0.52 0.46 0.45 0.42 0.39 0.39 0.38 0.36 0.37 0.41 0.37 0.33 0.34 0.38 0.41 0.42", "r²SCAN, half a hole": "0.00 0.00 0.00 0.02 0.05 0.11 0.23 0.36 0.47 0.56 0.60 0.67 0.74 0.76 0.79 0.84 0.86 0.86 0.80 0.74 0.79 0.81 0.81 0.80 0.74 0.67 0.64 0.59 0.53 0.50 0.48 0.43 0.43 0.47 0.44 0.39 0.38 0.41 0.44 0.46 0.46", "LAK, whole hole": "0.00 0.00 0.00 0.00 0.02 0.07 0.17 0.35 0.51 0.62 0.67 0.69 0.72 0.68 0.68 0.72 0.79 0.78 0.69 0.61 0.58 0.63 0.62 0.60 0.57 0.48 0.43 0.42 0.41 0.39 0.38 0.38 0.37 0.39 0.40 0.36 0.32 0.34 0.38 0.41 0.42"}, "peaks_in_eV_(and_Mb)": {"r²SCAN, whole hole": "534.0 (0.74), 536.2 (0.83), 538.6 (0.66), 545.0 (0.41)", "r²SCAN, half a hole": "536.3 (0.86), 539.2 (0.81), 544.6 (0.47)", "LAK, whole hole": "533.9 (0.72), 536.2 (0.80), 538.7 (0.63), 544.9 (0.40)"}, "edge_eV": {"r²SCAN, whole hole": 531.33, "r²SCAN, half a hole": 531.08, "LAK, whole hole": 531.25}, "mean_energy_eV": {"r²SCAN, whole hole": 538.61, "r²SCAN, half a hole": 538.77, "LAK, whole hole": 538.55}}, "absorption_with_the_defect": {"cross-section_in_Mb_at_every_0.5_eV_from_528_eV": {"r²SCAN, whole hole": "0.00 0.00 0.00 0.00 0.00 0.02 0.09 0.27 0.64 0.98 1.10 1.10 0.92 0.73 0.70 0.69 0.65 0.62 0.56 0.49 0.48 0.46 0.47 0.47 0.46 0.44 0.44 0.49 0.51 0.49 0.47 0.47 0.45 0.41 0.41 0.39 0.36 0.38 0.39 0.36 0.35", "r²SCAN, half a hole": "0.00 0.00 0.00 0.00 0.02 0.06 0.15 0.32 0.55 0.79 1.07 1.27 1.13 0.92 0.88 0.86 0.82 0.77 0.69 0.64 0.59 0.58 0.58 0.57 0.53 0.52 0.58 0.60 0.58 0.57 0.59 0.57 0.50 0.47 0.45 0.43 0.44 0.46 0.43 0.41 0.39", "LAK, whole hole": "0.00 0.00 0.00 0.00 0.00 0.03 0.11 0.35 0.77 1.05 1.08 0.99 0.81 0.70 0.69 0.67 0.62 0.59 0.52 0.47 0.47 0.46 0.47 0.47 0.46 0.43 0.42 0.46 0.47 0.45 0.43 0.44 0.44 0.40 0.39 0.38 0.36 0.38 0.40 0.36 0.34"}, "peaks_in_eV_(and_Mb)": {"r²SCAN, whole hole": "533.2 (1.12), 541.8 (0.51)", "r²SCAN, half a hole": "533.5 (1.28), 541.3 (0.60)", "LAK, whole hole": "532.8 (1.09), 541.8 (0.47), 546.9 (0.40)"}, "edge_eV": {"r²SCAN, whole hole": 531.46, "r²SCAN, half a hole": 531.33, "LAK, whole hole": 531.34}, "mean_energy_eV": {"r²SCAN, whole hole": 538.34, "r²SCAN, half a hole": 538.46, "LAK, whole hole": 538.26}}, "change_from_the_perfect_film_eV": {"edge": {"r²SCAN, whole hole": 0.13, "r²SCAN, half a hole": 0.24, "LAK, whole hole": 0.1}, "mean energy": {"r²SCAN, whole hole": -0.27, "r²SCAN, half a hole": -0.32, "LAK, whole hole": -0.28}}, "run_times": ["r²SCAN ground state, with core levels and field gradients, in VASP, 2 runs (155 to 156 atoms): 456 to 750 s each on 16 vCPUs (AMD EPYC).", "r²SCAN single point with a core hole, and its absorption at that density, in VASP, 2 runs (155 to 156 atoms): 1,719 to 1,955 s each on 16 vCPUs (Intel Xeon).", "r²SCAN single point with half a core hole, and its absorption at that density, in VASP, 2 runs (155 to 156 atoms): 1,422 to 1,713 s each on 16 vCPUs (AMD EPYC).", "LAK single point with a core hole, and its absorption at that density, in VASP, 2 runs (155 to 156 atoms): 1,329 to 1,438 s each on 16 vCPUs (AMD EPYC, Intel Xeon).", "LAK ground state, with core levels and field gradients, in VASP, 2 runs (155 to 156 atoms): 643 to 704 s each on 16 vCPUs (AMD EPYC, Intel Xeon)."]}